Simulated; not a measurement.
{"formula": "Tl2PbCr2O8", "space_group": "R-3m", "property": "spin–orbit splittings at the band edges", "method": {"name": "r²SCAN with spin–orbit coupling", "program": "dft", "known_error": "In our tests on 11 semiconductors with no atom heavier than tellurium, r²SCAN's split-off energies were typically 5% under the measured ones (in Carrier and Wei, arXiv:cond-mat/0403409), while its gaps are usually too narrow, and its spin splittings have had only one test against measurement (Sakano et al., arXiv:1205.3005)."}, "notes": ["The bands, and so the gap, were made self-consistent with spin–orbit coupling, with no atom moved.", "The crystal has an inversion, which with time reversal keeps every level twofold, so no band's spins are split.", "Coordinates of k are in the reciprocal axes of the conventional cell.", "The remaining notes are on the crystal's structure and ground state.", "The gap in r²SCAN is typically 20 to 30% too narrow, by our tests.", "With spin–orbit coupling a gap in r²SCAN is usually too narrow, so it needn't be nearer the real one than the gap without."], "structure": {"cell": {"a": 5.747, "c": 21.72}, "sites": [["Tl", "6c", 0, 0, 0.2008], ["Pb", "3a", 0, 0, 0], ["Cr", "6c", 0, 0, 0.3959], ["O", "6c", 0, 0, 0.3211], ["O", "18h", 0.1569, 0.8431, 0.5794]], "relaxed_in": "r²SCAN", "starting_structure": "a calculated one from the Materials Cloud three-dimensional crystals database, as copied in the data set Massive Atomic Diversity"}, "values": {"r²SCAN_gap_without_the_coupling_eV": 2.27, "r²SCAN_gap_with_the_coupling_eV": 2.11, "valence_top_at": "zone-boundary point k = (0, 0.5, 1)", "conduction_bottom_at": "Γ", "valence_spin_splitting_meV": 0, "valence_spin_splitting_coefficient_α_eV_Å": 0, "conduction_spin_splitting_meV": 0, "conduction_spin_splitting_coefficient_α_eV_Å": 0}, "ground_state": {"method": "r²SCAN", "program": "dft", "energy_above_hull_meV_per_atom": 0, "magnetic_order": "none"}, "notes_on_the_results": {"notes": ["Without the coupling, neither edge is a threefold level that lies clear of the other bands, so no split-off energy is given."]}, "run_times": {"this_property": ["r²SCAN+SOC single point with band energies (13 atoms, 50 k-points, with a search for the band edges over many further k-points): 10 s on 16 vCPUs (AMD EPYC)."]}}